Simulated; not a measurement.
{"formula": "Si3N4", "space_group": "P31c", "property": "point defect", "of": {"defect": "O on N's site", "site": ["N", "6c", 0.0034, 0.6852, 0.0386]}, "method": {"name": "HSE06 supercell at one k-point, with the atoms relaxed from where r²SCAN left them after a search in PBEsol, and corrected for its size, with r²SCAN's changes of energy in a larger supercell of 168 atoms", "program": "VASP 6.6.1, with our DFT code for the band gap and the permittivities, and pydefect 0.10.1 for the correction", "known_error": "Twenty donors' levels were 0.13 eV from measured ones on average, but the eight deeper than 0.1 eV were 0.3 off and the worst 1.2; those tests had no larger supercell and no relaxation in the hybrid."}, "notes": ["Only the nearest neighbours are listed, so longer bonds may be left out. An element's sites are numbered in the order in which the structure lists them.", "The remaining notes are on the crystal's structure and ground state.", "The gap in r²SCAN is typically 20 to 30% too narrow, by our tests."], "caution": "Some of these results are doubtful; see the notes after them.", "values": {"host_band_gap_eV": 6.13, "stable_charges": [1, -1], "transition_levels": [{"charges": "+1/-1", "above_valence_band_eV": 4.12, "below_conduction_band_eV": 2.01}]}, "structure": {"cell": {"a": 7.752, "c": 5.62}, "sites": [["Si", "6c", 0.082, 0.5125, 0], ["Si", "6c", 0.0863, 0.8329, 0.2921], ["N", "2a", 0, 0, 0.2927], ["N", "2b", "1/3", "2/3", 0.9444], ["N", "6c", 0.0034, 0.6852, 0.0386], ["N", "6c", 0.0455, 0.3902, 0.2727]], "relaxed_in": "r²SCAN", "starting_structure": "a calculated one from the Materials Project"}, "ground_state": {"method": "r²SCAN", "program": "our DFT code", "energy_above_hull_meV_per_atom": 0, "magnetic_order": "none"}, "notes_on_the_results": {"notes": ["Charges from +1 to −1 were calculated, in a supercell of 84 atoms whose images lie 9.6 Å apart. There, at one mean-value k-point, away from Γ, VASP relaxed 51 defect structures with PBEsol, and then, with r²SCAN, the best at each charge that the defect held. A relaxation stops, often at its first step in the second functional, once it is predicted to gain under 4 meV more in the first or 8 meV in the second, and that gain is counted. One that runs out of steps may have up to 50 meV left. The size correction (after Kumagai and Oba) uses a static permittivity of 7.6 to 7.8 by axis. Each of three sites of N had its own search through the charges. The numbers here are for the site N3, on which the defect costs least in r²SCAN, to within 0.05 eV, at a charge of −1. Of the four sites that N has, only three were calculated.", "VASP then relaxed the perfect cell and three of the defect's structures in HSE06, on the same lattice. The perfect cell's atoms moved by up to 0.01 Å, which gained 0.00 eV, and the defect's structures were given the same moves beforehand. The valence-band top is the perfect cell's highest level, moved by r²SCAN's step from its k-point to the true top, and the gap of 6.1 eV is HSE06's by our DFT code.", "With r²SCAN, VASP also relaxed the states that are stable or nearly so in a larger supercell, of 168 atoms whose images lie 13.4 Å apart, and corrected them likewise. That changed their energies by −0.01 eV at +1, 0.00 eV at 0 and −0.01 eV at −1. HSE06 wasn't run in that cell, and its energies at those charges are given the same changes.", "As the Fermi level rises through the gap, the defect's charge goes from +1 to −1. (+1/−1) lies 4.12 eV above the valence-band top and 2.01 eV below the conduction-band bottom. It takes more than one electron at once (negative U), and there the charge 0 lies 0.37 eV higher.", "Counting from the valence-band top, the study from r²SCAN's energies, in the same gap, has (+1/−1) at 4.21 eV.", "At a charge of +1, it has 3 Si at 1.78 to 1.81 Å, where N had 3 Si at 1.73 Å. At a charge of −1, it has 2 Si at 1.65 Å, where N had 3 Si at 1.73 Å, and one Si atom has moved 1.0 Å away from the defect's site.", "The defect's own relaxation in HSE06 gained 0.00 eV at +1, 0.01 eV at 0 and 0.01 eV at −1.", "The following capture's numbers are only for information, and aren't settled, since one of its two states isn't counted as stable. At a charge of −1 the defect can capture a hole from the valence-band top, which frees 3.75 eV. The atoms then move, by 2.0 amu^½ Å in mass-weighted distance, and give 1.51 eV to phonons, so the emission peaks at 2.24 eV. Of that relaxation, 0.18 eV is the correction for the cell's size, mostly for the ions' polarisation beyond it. The motion and its forces are only those within the cell. By the forces that set off that motion, the phonons' mean energy is 85 meV, and so the Huang–Rhys factor is 18. That makes the band 0.84 eV wide at half its height in the cold, and 0.87 eV at 300 K. The two states' parabolas cross 0.83 eV up, which is the classical barrier to capture without light. Any error in HSE06's gap passes into these energies. This capture is at the level (0/−1), 3.75 eV above the valence-band top and 2.39 eV below the conduction-band bottom. That isn't among the levels above, since the state at a charge of 0 misses being stable by 0.37 eV where it comes nearest. In that state, with one unpaired electron and 46% of the atoms' spin on one Si, it has 2 Si at 1.66 Å, where N had 3 Si at 1.73 Å, and one Si atom has moved 0.8 Å away from the defect's site.", "The levels on the other sites are only for information, and are from r²SCAN's energies in the first supercell, counted from HSE06's valence-band top. On N1 it costs 0.02 eV more in mid-gap, and has (+1/−1) at 4.50 eV; (−1/−3) at 5.28 eV. On N4 it costs 0.09 eV more in mid-gap, and has (+1/−1) at 4.40 eV; (−1/−3) at 5.28 eV.", "HSE06 often makes so wide a gap too narrow, by a few tenths of an eV or, in the widest, by over 2 eV, so levels may lie further from one edge or both than is given, and one just inside the true gap may be missed.", "Another form of this crystal is 3 meV per atom lower, so this one may be unstable to a distortion that this supercell can't hold."]}, "run_times": {"this_property": ["Our DFT code, r²SCAN single point (28 atoms, 36 k-points): 8 s on 4 vCPUs (AMD EPYC).", "Our DFT code, HSE06 single point with band energies (28 atoms, 24 k-points, bands at 1 k-point): 51 s on 16 vCPUs (AMD EPYC).", "Our DFT code, r²SCAN single point with band energies (28 atoms, 80 k-points, bands at 4 k-points): 10 s on 4 vCPUs (AMD EPYC).", "Our DFT code, r²SCAN DFPT Γ-point phonons, permittivity and Born charges with their ground state (28 atoms, 36 k-points, 36-point k-mesh for the density and further k-points of its own for the field's response): 52 s on 16 vCPUs (AMD EPYC).", "pydefect, finite-size charge corrections, 56 runs: 2 to 3 s each on 4 vCPUs, summing to 1.9 min.", "Its runs, timed or not, include those on the perfect crystal, and the semilocal search for the defect's structures."]}}